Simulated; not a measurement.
{"formula": "UFe4P12", "space_group": "Im-3", "property": "surface energy and band edges", "of": {"face": "(3 1 0)", "terminations": ["2 P, with U (out of UFe2) at 0.37 Å, P at 0.62 Å, 2 P at 0.74 Å and 2 Fe at 1.59 Å beneath it as cut", "P, with 2 P at 0.36 Å, 2 Fe (out of UFe2) at 0.48 Å, 2 P at 0.60 Å, P at 0.73 Å and P at 0.96 Å beneath it as cut"]}, "method": {"name": "r²SCAN on a slab", "program": "dft", "known_error": "Magnets with a gap are untested, and on ten faces of other crystals ionisation energies were on average 0.8 eV too low in r²SCAN and 0.4 eV off in HSE06, and up to 1.7 and 1.1 too low."}, "notes": ["The slab was started in the crystal's magnetic order, and no other was tried at the face.", "Its f electrons can settle in other orbitals than the crystal's, which isn't checked directly. In our tests that moved a metal's surface energy by about 0.1 J/m², and made an oxide's far too high.", "The band edges given are the crystal's own.", "Broken P–P bonds may be left dangling, and a face that rebonds can have a far lower energy and other band edges.", "The surface stress is rough: in our test on one face of a metal, it went from 0.8 to 1.9 N/m with the mesh and the thickness.", "The moments are sizes, for each element's outermost atoms, however deep those lie. Each is within a sphere whose radius is about 0.4 of its atom's shortest bond, so a change in that bond at the face changes the value by that alone.", "The cut isn't flat, but goes round some atoms.", "The slab's two sides differ, so its energy and stress are their means, and any pair of numbers is in the order of the terminations.", "The slab's atoms weren't shaken in DFT, so any distortion that orders the orbitals at the face may have been missed. In our tests with a U on six faces whose ions have a choice of orbitals, shaking lowered two surface energies, by 12 and 23%.", "The slab is bare and stoichiometric. A learned potential (PET-OMat) chose its cut and starting positions, from which r²SCAN relaxed it, with its middle held. A reconstruction may have been missed.", "The remaining notes are on the crystal's structure and ground state.", "A partly filled 5f shell has several states in r²SCAN, and a calculation can end in one that is up to 0.1 eV per atom above the lowest, with another gap and another ranking of the magnetic orders.", "The ground state's moments on uranium are the spins alone, without the orbital moments that spin–orbit coupling brings. The real moments on uranium, and their order, may be quite different, or they may vanish.", "r²SCAN can choose the wrong magnetic order, or give one to a crystal that really has none."], "caution": "Some of these results are doubtful; see the notes after them.", "values": {"mean_surface_energy_J_per_m2": 1.75, "ionisation_energy_eV": [4.64, 5.15], "electron_affinity_eV": [4.25, 4.77], "work_function_eV": [4.48, 4.99], "mean_tensile_surface_stress_averaged_over_directions_N_per_m": 0.3, "outer_atoms_move_out_from_slab_middle_A": [{"P": -0.01}, {"P": -0.11}], "moment_within_spheres_of_topmost_atoms_μB": [{"U": 2.26}, {"U": 1.75}], "their_moment_within_spheres_in_the_crystal_μB": [{"U": 1.91}, {"U": 1.91}]}, "structure": {"cell": {"a": 7.746}, "sites": [["U", "2a", 0, 0, 0], ["Fe", "8c", 0.25, 0.25, 0.25], ["P", "24g", 0, 0.1511, 0.35]], "relaxed_in": "r²SCAN", "starting_structure": "a calculated one from the Materials Project", "slab": {"atoms": 170, "thickness_A": 24.5, "surface_cell": {"a": 7.75, "b": 12.85, "gamma": 107.6}}}, "ground_state": {"method": "r²SCAN", "program": "dft", "energy_above_hull_meV_per_atom": 0, "magnetic_order": "ferromagnetic", "kind_of_order_is_decided_in_this_method": false}, "notes_on_the_results": {"notes": ["Those differ slightly, which adds to the error of any difference between the runs, and can by itself fail a check.", "The slab has no gap. That may be because its faces have states of their own or charge passes between them, but also because its d or f electrons have filled other orbitals than in the crystal, so all its values are doubtful.", "A calculation of the band edges in HSE06 failed.", "The final run, on a finer mesh than the relaxation's, leaves forces of up to 0.08 eV/Å, so the moves are rough.", "The cut breaks 8.4 Fe–P (2.22 Å), 7.4 U–P (2.95 to 2.96 Å) and 6.3 P–P (2.32 to 2.33 Å) bonds per nm², besides 6.3 U–Fe (3.35 Å) contacts, for the two new faces together.", "The values leave out spin–orbit coupling, which takes the crystal's gap from 0.38 to 0.35 eV, and can move both band edges.", "Another cut of this face gives 1.72 J/m², as the mean of its two sides.", "The remaining notes are on the crystal's structure and ground state.", "In r²SCAN, a gap as narrow as this crystal's is often half the real one, or less."]}, "run_times": {"this_property": ["The learned potential PET-OMat, first guess at the structure, which DFT may not use (34 atoms): 9 s on 4 vCPUs (Intel Xeon).", "The learned potential PET-OMat, screening and relaxations of candidate slabs, 5 runs: from 8 s (at most 96 atoms) to 5.2 min (at most 96 atoms, 2 faces) on 16 vCPUs, summing to 12 min.", "r²SCAN single point, 29 runs (spin-polarised): from 20 s (34 atoms, 81 k-points) to 43 min (170 atoms, 16 k-points, cell with vacuum) on 16 vCPUs, summing to 3.5 h.", "r²SCAN single point, 7 runs (spin-polarised, cell with vacuum): from 7.7 min (170 atoms, 25 k-points) to 53 min (170 atoms, 49 k-points) on 32 vCPUs, summing to 3.6 h.", "r²SCAN relaxation in a fixed cell, 12 runs (spin-polarised, cell with vacuum): from 74 s (34 atoms, 16 k-points, 6 steps) to 36 min (136 atoms, 8 k-points, 21 steps) on 16 vCPUs, summing to 2.0 h.", "r²SCAN relaxation in a fixed cell, 3 runs (spin-polarised, cell with vacuum): from 9.8 min (136 atoms, 18 k-points, 7 steps) to 66 min (170 atoms, 15 k-points, 9 steps) on 32 vCPUs, summing to 1.8 h.", "r²SCAN relaxation in a fixed cell (102 atoms, 16 k-points, spin-polarised, cell with vacuum, 4 steps): 53 min on 32 vCPUs (AMD EPYC).", "r²SCAN single point (102 atoms, 25 k-points, spin-polarised, cell with vacuum): 68 min on 32 vCPUs (Intel Xeon).", "r²SCAN relaxation in a fixed cell, with its SCF unconverged, 2 runs (170 atoms, 16 k-points, spin-polarised, cell with vacuum): 5.7 to 14 h each on 32 vCPUs (Intel Xeon).", "r²SCAN relaxation in a fixed cell, out of memory (170 atoms, 16 k-points, spin-polarised, cell with vacuum): 9 s on 32 vCPUs (Intel Xeon).", "HSE06 single point with band energies, 2 runs (17 atoms, 3×3×3 k-mesh, bands at 4 k-points, spin-polarised): 1.7 to 4.6 min each on 16 vCPUs (AMD EPYC).", "PBEsol+U single point, 2 runs (17 atoms, 16 k-points, spin-polarised): 14 to 17 s each on 4 vCPUs (AMD EPYC).", "PBEsol+U search for the lowest filling of the orbitals (17 atoms, 16 k-points, spin-polarised, light settings): 71 s on 4 vCPUs (AMD EPYC).", "r²SCAN single point with band energies (17 atoms, 3×3×3 k-mesh, bands at 1 k-point, spin-polarised): 20 s on 4 vCPUs (Intel Xeon).", "r²SCAN single point with band energies, 2 runs (spin-polarised): 12 s (17 atoms, 100 k-points, bands at 1 k-point) and 24 min (136 atoms, 15 k-points, bands at 17 k-points, cell with vacuum) on 16 vCPUs.", "HSE06 single point, with its SCF unconverged (34 atoms, 9 k-points, spin-polarised, cell with vacuum): 2.4 min on 16 vCPUs (AMD EPYC).", "HSE06 single point, with its SCF unconverged, 6 runs (spin-polarised, cell with vacuum): from 11 min (68 atoms, 6 k-points) to 88 min (102 atoms, 9 k-points) on 32 vCPUs, summing to 3.8 h.", "HSE06 single point (34 atoms, 9 k-points, spin-polarised, cell with vacuum): 2.3 h on 16 vCPUs (AMD EPYC).", "HSE06 single point, unfinished, 2 runs (68 atoms, 6 k-points, spin-polarised, cell with vacuum): 6.3 h each on 32 vCPUs (Intel Xeon).", "Together these used 1532 vCPU-hours.", "These runs were for 6 cuts of its faces together."]}}